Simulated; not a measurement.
{"formula": "RbLuPo2", "space_group": "R-3m", "property": "refractive index and optical absorption", "method": {"name": "r²SCAN with spin–orbit coupling, by independent particles, with the shift that would give HSE06's gap without the coupling, and without excitons, local fields or phonons", "program": "dft", "known_error": "In our tests it missed 15 measured gaps of compounds of Tl, Pb or Bi by 0.4 eV on average, mostly too low, and eight refractive indices were 4% too high."}, "notes": ["Each transition is smeared by 0.1 eV, which limits how well an onset is placed.", "The remaining notes are on the crystal's structure and ground state.", "Nearly all the compounds of Po from which the hull is built are copies of like elements' compounds, so a missing competing phase is likelier than usual.", "Without spin–orbit coupling, the gap in r²SCAN+rVV10 of a compound of Pb, Bi or Po can be far wider than the real one, as it is in PbTe and Bi₂Te₃.", "With spin–orbit coupling a gap in r²SCAN+rVV10 is usually too narrow, so it needn't be nearer the real one than the gap without."], "values": {"refractive_index_at_long_wavelengths": 2.82, "electronic_permittivity": 7.95, "refractive_index_at_589_nm": 3.87, "refractive_index_at_589_nm_by_polarisation": {"across c": 4.16, "along c": 3.21}, "birefringence_at_long_wavelengths": 0.258, "birefringence_at_589_nm": 0.953, "abbe_number": null, "onset_of_direct_absorption_at_1_per_μm_eV": 1.52, "onset_above_band_gap_eV": 0.57, "onset_of_direct_absorption_at_10_per_μm_eV": 1.98, "direct_absorption_at_589_nm_per_μm": 21, "efficiency_of_an_ideal_solar_cell_0.5_μm_thick_by_direct_absorption_percent": 18.6}, "structure": {"cell": {"a": 4.514, "c": 25.826}, "sites": [["Rb", "3a", 0, 0, 0], ["Lu", "3b", 0, 0, 0.5], ["Po", "6c", 0, 0, 0.2335]], "relaxed_in": "r²SCAN+rVV10", "starting_structure": "a guess, made by putting other elements into another crystal's structure, with its cell estimated from like compounds, by learned potentials and a fit to DFT's volumes"}, "ground_state": {"method": "r²SCAN+rVV10", "program": "dft", "energy_above_hull_meV_per_atom": 0, "magnetic_order": "none"}, "notes_on_the_results": {"notes": ["Every transition is moved up by 0.11 eV, which without the coupling would make the least direct gap 2.04 eV, as in HSE06. The coupling narrows r²SCAN's least direct gap by 0.82 eV, to 1.11 eV, which the shift makes 1.22 eV. It narrows r²SCAN's band gap by 0.82 eV, and the same change turns the 1.76 eV in HSE06 into 0.94 eV.", "Some polarisation reaches 1 per μm at 1.43 eV, and at 1.65 eV all of them do, a spread of 0.22 eV. By axis, it is first reached at 1.43 eV across c and 1.65 eV along c.", "Up to 8 eV, the mean ε₂, smoothed by 0.1 eV, has peaks of 9.8 at 2.3 eV and 8.2 at 5.1 eV.", "Light of 589 nm lies above the direct gap, so the index there is the real part of a complex one, which we haven't tested and which can change fast with the wavelength. The mean index doesn't rise from 656 nm to 486, where it is 3.59 and 2.62, so it has no Abbe number.", "Sunlight (AM1.5G) offers 51.2 mA/cm² above the band gap of 0.94 eV, of which a film 500 nm thick on a mirror, with no reflection at its front, absorbs 31.3 by direct transitions. With only the radiative loss of a perfect absorber with that gap, a film's efficiency would be 18.6%.", "Without the coupling, by the same functional and shift, absorption would reach 1 per μm at 2.21 eV, which is 0.45 eV above its band gap of 1.76 eV; the spread between polarisations would be 0.40 eV; at 589 nm the absorption would be 0.62 per μm and the index 3.22; a film's efficiency would be 14.9%."]}, "run_times": {"this_property": ["r²SCAN single point, 2 runs (4 atoms): 8 s (64 k-points) and 11 s (256 k-points) on 4 vCPUs (Intel Xeon).", "r²SCAN single point with band energies, 2 runs (4 atoms, 64 k-points): 8 s (bands at 13 k-points) and 18 s (bands at 48 k-points) on 4 vCPUs (Intel Xeon).", "HSE06 single point with band energies (4 atoms, 108 k-points, bands at 2 k-points): 20 s on 16 vCPUs (AMD EPYC).", "r²SCAN+SOC single point with band energies (4 atoms, 64 k-points, with a search for the band edges over many further k-points): 64 s on 16 vCPUs (Intel Xeon).", "r²SCAN+SOC single point with independent-particle optics (4 atoms, 196 k-points, 12,544-point k-mesh for the optics, 64 empty bands): 25 min on 32 vCPUs (Intel Xeon).", "r²SCAN single point with independent-particle optics (4 atoms, 196 k-points, 12,544-point k-mesh for the optics, 32 empty bands): 82 s on 16 vCPUs (AMD EPYC).", "r²SCAN single point with independent-particle optics (4 atoms, 108 k-points, 32 empty bands, k·p interpolation between the k-points): 8.3 min on 4 vCPUs (Intel Xeon).", "Together these used 15 vCPU-hours."]}}